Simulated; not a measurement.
{"formula": "Sr2MnMoN4", "space_group": "Pmmn", "property": "dielectric response", "method": {"name": "r²SCAN finite displacements for the vibrations and the Born charges, by forces and Berry phases, and HSE06 perturbation theory for the electronic permittivity, at 0 K, in its magnetic order", "program": "dft", "known_error": "In our tests of this method on magnetic insulators in which HSE06 gave a value, most of them with a U, the electronic permittivity was typically 5% from the measured one (12 crystals, whose mean errors reached 10%), and the static one typically 7% (15, many measured at room temperature, whose mean errors reached 21%)."}, "notes": ["Perturbation theory here doesn't take r²SCAN with spin, so the electronic permittivity is HSE06's, on the same structure.", "The indices and the reflectance, at normal incidence, hold well below the gap and above the vibrations, and the polarisability is by Clausius and Mossotti's relation. A single permittivity is a mean over directions, and the single index and the reflectance follow from the mean electronic permittivity. The principal indices are listed lowest first, and the birefringence is their spread.", "Tensors have x along a and y in the plane of a and b, and a Born tensor is that of the atom at its site's listed position, with a row for each direction of the field. An element's sites are numbered in the structure's order.", "The listed frequencies are harmonic, at Γ and transverse, with each degenerate set given once. Stability away from Γ wasn't calculated.", "The remaining notes are on the crystal's structure and ground state.", "r²SCAN can choose the wrong magnetic order, or give one to a crystal that really has none."], "caution": "Some of these results are doubtful; see the notes after them.", "values": {"static_permittivity": 16.5, "electronic_permittivity": 6.13, "ionic_permittivity": 10.3, "refractive_index": 2.48, "principal_refractive_indices": [2.336, 2.506, 2.581], "birefringence": 0.245, "reflectance_below_the_gap": 0.18, "electronic_polarisability_Å3_per_formula_unit": 19.1, "static_permittivity_tensor": [[24.7, 0, 0], [0, 15.1, 0], [0, 0, 9.65]], "electronic_permittivity_tensor": [[6.28, 0, 0], [0, 6.66, 0], [0, 0, 5.46]], "born_charges_e": [{"site": "Sr", "mean": 2.43, "tensor": [[2.57, 0, 0], [0, 2.08, -0.13], [0, 0.31, 2.65]]}, {"site": "Mn", "mean": 2.07, "tensor": [[1.96, 0, 0], [0, 3.12, 0], [0, 0, 1.13]]}, {"site": "Mo", "mean": 3.72, "tensor": [[3.8, 0, 0], [0, 4.73, 0], [0, 0, 2.64]]}, {"site": "N1", "mean": -2.83, "tensor": [[-1.46, 0, 0], [0, -4.59, -1.5], [0, -0.88, -2.43]]}, {"site": "N2", "mean": -2.5, "tensor": [[-3.98, 0, -1.84], [0, -1.41, 0], [-0.86, 0, -2.1]]}], "infrared_active_frequencies_cm-1": [76, 123, 157, 173, 175, 195, 233, 240, 244, 338, 341, 397, 429, 458, 650, 734, 759, 883], "permittivity_that_each_adds": [4.01, 0.04, 0.46, 0.01, 0.85, 0.43, 1.09, 0.49, 0.36, 0.0, 0.13, 0.2, 0.35, 0.0, 1.02, 0.65, 0.22, 0.03], "other_optical_frequencies_cm-1": [81, 93, 95, 107, 126, 134, 148, 151, 157, 183, 205, 212, 215, 231, 239, 254, 332, 336, 364, 383, 408, 438, 439, 695, 719, 724, 867], "highest_polar_longitudinal_frequency_cm-1": 894}, "structure": {"origin_choice": 2, "cell": {"a": 5.84, "b": 7.104, "c": 6.126}, "sites": [["Sr", "4e", 0.25, 0.0012, 0.2422], ["Mn", "2a", 0.25, 0.25, 0.7791], ["Mo", "2b", 0.25, 0.75, 0.8034], ["N", "4e", 0.25, 0.52, 0.6521], ["N", "4f", 0.5017, 0.25, 0.0083]], "relaxed_in": "r²SCAN", "starting_structure": "a calculated one from the Alexandria database"}, "ground_state": {"method": "r²SCAN", "program": "dft", "energy_above_hull_meV_per_atom": 20, "magnetic_order": "antiferromagnetic"}, "notes_on_the_results": {"notes": ["Of the 10.3 that the ions add to the mean permittivity, 4.01 comes from the vibration at 76 cm⁻¹ (kinetic energy 62% N and 26% Sr), 1.09 from that at 233 cm⁻¹ (55% Mn, 23% Mo and 20% N) and 1.02 from that at 650 cm⁻¹ (80% N and 20% Mo). The polar vibrations' mean frequency, weighted by what each adds and taken over inverse squares, is 113 cm⁻¹.", "The lowest optical vibration's kinetic energy is 62% N and 26% Sr, and the highest one's 98% N.", "Where the gap without exact exchange is narrow or closed, as it is here, HSE06's electronic permittivity can be far off.", "The structure's symmetry forbids piezoelectricity.", "For comparison, the crystal was relaxed again and calculated wholly in PBEsol, with a U of 3.9 eV on Mn and 4.38 eV on Mo. Its volume there is 0.5% smaller. Its gap on the k-mesh is then 1.21 eV. That gives a mean electronic permittivity of 6.81 and no firm static one, with the lowest vibration at 33 cm⁻¹. That relaxation, and any run in PBEsol with phonons or Berry phases, count in this record's times, but not in its values.", "The remaining notes are on the crystal's structure and ground state.", "In rougher runs, whose k-points may differ, another magnetic order lies only 2.6 meV per Mn above the one that is given, and has a gap in r²SCAN that is about 0.4 eV wider.", "Without a U, the gap in r²SCAN of a compound with moments on an open d shell can be several times too narrow."]}, "run_times": {"this_property": ["r²SCAN finite-difference Γ-point phonons with their ground state (16 atoms, 96 k-points, spin-polarised): 8.2 min on 16 vCPUs (Intel Xeon).", "r²SCAN single point with Berry-phase polarisation, 19 runs (16 atoms, 252 k-points, spin-polarised): 29 to 75 s each on 16 vCPUs (Intel Xeon), summing to 16 min.", "HSE06 single point (16 atoms, 36 k-points, spin-polarised): 53 s on 16 vCPUs (Intel Xeon).", "HSE06 DFPT permittivity and Born charges with their ground state (16 atoms, 36 k-points, further k-points of its own for the field's response, spin-polarised): 13 min on 32 vCPUs (Intel Xeon).", "PBEsol+U single point, 2 runs (16 atoms, spin-polarised): 20 s (36 k-points) and 58 s (150 k-points) on 4 vCPUs (Intel Xeon).", "PBEsol+U relaxation (16 atoms, 36 k-points, spin-polarised, 6 steps): 44 s on 4 vCPUs (Intel Xeon).", "PBEsol+U single point with band energies, 2 runs (16 atoms, 150 k-points, spin-polarised): 12 s (bands at 34 k-points) and 13 s (bands at 73 k-points) on 16 vCPUs (AMD EPYC).", "PBEsol+U DFPT Γ-point phonons, permittivity and Born charges with their ground state (16 atoms, 72 k-points, further k-points of its own for the field's response, spin-polarised): 3.6 min on 16 vCPUs (Intel Xeon).", "PBEsol+U DFPT Γ-point phonons with their ground state (16 atoms, 240 k-points, spin-polarised): 4.1 min on 16 vCPUs (Intel Xeon).", "Together these used 16 vCPU-hours."]}}